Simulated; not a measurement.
{"material": "Pm-3m HoTl(110) on P4₂/mnm CrO₂(100)", "family": "joints between two conductors", "design": {"substrate": "CrO2", "film": "HoTl", "fit": 1}, "method": "One abrupt interface between two stoichiometric slabs in vacuum, at 0 K, with the film strained to the substrate. Indices are on the axes of each space group's standard setting. Each crystal was relaxed beforehand in r²SCAN+rVV10 in VASP. The learned potential PET-MAD ranked its faces and endings, and with D3 chose the arrangement, and but for magnetic metals and some other magnets set the film's thinning and inner displacements and each slab's far face, which DFT holds as they are. r²SCAN+rVV10 in our DFT code (PAW, 480 eV, dipole correction) relaxed up to 6 Å on each side of the interface, and the same atoms of each slab alone, for up to three pairs of endings. The values are those of the pair with the highest work of separation less the cost of its two cuts, which is the potential's less what the bare slabs gain in DFT.", "check_against_measurements": {"summary": "The works were compared with published values for 30 pairs. The 6 pairs of solid elements, whose values rest on estimated surface energies, were 0.27 J/m² off (root mean square), but the 24 of a metal on a carbide, nitride or boride, mostly measured as liquid drops and then raised by 28% (the median by which the solid metals' calculated surface energies exceed their liquids' measured surface tensions), were 1.3 J/m² too high on average, and their differences hardly beat predicting none (1.15 against 1.26 J/m²). The work functions of 41 faces, nearly all of elements, were 0.31 eV off, and 0.11 eV too low on average. Works between other compounds, and the distance, are unchecked. About a fifth of the library was added after this comparison: most of its magnets, ordered alloys and semimetals, every crystal of over 24 atoms, and those with Pr, Nd or a noble gas.", "properties": {"work of separation": {"bar": "missed, with an error in a change of 1.18 J/m², against a bar of 0.45 and 1.44 for predicting no change", "least_change_taken_as_resolved": "1.45 J/m²"}, "contact potential": {"bar": "missed, with an error in a change of 0.41 eV, against a bar of 0.30 and 0.82 for predicting no change", "least_change_taken_as_resolved": "0.45 eV"}}}, "known_limit": "Where our DFT code holds a lanthanide's 4f shell in the core, it uses pslibrary's PAW files with an added f projector. That projector was set by agreement with VASP, so a repeat in VASP isn't wholly independent.", "warnings": ["r²SCAN often makes a magnetic metal's moments too large, as it may CrO₂'s.", "The 4f electrons of Ho are held in the core, as for a trivalent atom, by pslibrary's PAW files with an added f projector that was set by agreement with VASP.", "Nothing tests how far the two crystals would react in time, or whether this interface could be grown. Other faces, endings or oxygen contents can give very different values."], "caution": "Some of these results are doubtful; see the notes after them.", "substrate": {"formula": "CrO2", "space_group": "P4_2/mnm", "lattice_lengths_A": [4.406, 4.406, 2.914], "face": "(100)", "cells_in_the_ending": 1, "outer_planes_before_relaxing": "O, Cr at 0.9 Å, O at 1.7 Å, O at 2.2 Å", "on_the_relaxed_bare_face": "each element's outermost atom lies at a depth of 0.0 Å for O and 0.9 Å for Cr", "bare_work_function_eV": 6.48}, "film": {"formula": "HoTl", "space_group": "Pm-3m", "lattice_lengths_A": [3.731, 3.731, 3.731], "face": "(110)", "cells_in_the_ending": 1, "outer_planes_before_relaxing": "HoTl, HoTl at 2.6 Å", "on_the_relaxed_bare_face": "each element's outermost atom lies at a depth of 0.0 Å for Tl and 0.1 Å for Ho", "note": "The lattice lengths are the unstrained crystal's, and the bare levels the strained film's.", "bare_work_function_eV": 3.78}, "fit": "2 cells of HoTl(110) on 3 of CrO₂(100), with [1-10] along [01-1], in 38.5 Å² and 74 atoms; the film is strained by +2.3% and −4.3% in the plane and +1.3% along its normal", "values": {"work_of_separation_J_per_m2": 4.24, "shortest_distance_across_A": 2.11, "contact_potential_eV": -2.7}, "standard_errors": {}, "definitions": {"work_of_separation_J_per_m2": "The energy to part the interface into two relaxed slabs, with the film still strained.", "shortest_distance_across_A": "The shortest distance between an atom of the substrate and one of the film.", "contact_potential_eV": "The film's work function less the substrate's, on the bare faces that join."}, "search": ["the learned potential PET-MAD, with D3's dispersion, relaxed 32 placings, and has a work of separation of 2.17 J/m² for this one", "CrO₂ ends, before relaxing and in one cell of its face, in O, Cr at 0.9 Å, O at 1.7 Å, O at 2.2 Å", "HoTl ends, before relaxing and in one cell of its face, in HoTl, HoTl at 2.6 Å", "the potential has no spin, and was given V in place of Cr and Y in place of Ho", "in the search, magnetic CrO₂ kept its bulk's structure throughout"], "other_endings": [], "bonding": "shortest distance across 2.11 Å (Ho–O, the film's atom first); contacts within 1.17 times their covalent radii and 0.7 Å of both atoms' shortest: Ho–O 20.8 per nm² at 2.11–2.51 Å, Ho–Cr 5.2 per nm² at 2.61–2.74 Å, Tl–Cr 2.6 per nm² at 3.25 Å", "magnetism": ["bulk CrO₂ is ferromagnetic, with 2.3 µB on Cr and 2.0 µB for each formula unit, which came lowest from 7 collinear starts in VASP's r²SCAN before it was relaxed, by 91 meV for each magnetic atom; longer and non-collinear orders weren't tried, and the real crystal's may differ", "in our DFT code's spheres, which differ from VASP's, its magnetic atoms nearest the interface have 2.1 to 2.3 µB on Cr, against 1.6 µB on Cr at the bare face; inside the slab they have 1.9 µB on Cr", "with spins started as in the bulk, the joined cell has 42.0 µB, and its parts 36.0"], "moments_of_the_structures_atoms_bohr_magnetons": [-0.29, 1.94, -0.09, -0.1, 1.85, -0.12, -0.11, 1.87, -0.1, -0.1, 1.87, -0.08, -0.08, 2.07, -0.01, -0.02, 2.33, 0.03, -0.29, 1.94, -0.09, -0.1, 1.85, -0.12, -0.11, 1.87, -0.1, -0.09, 1.83, -0.08, -0.07, 1.95, -0.03, -0.04, 2.19, 0.01, -0.29, 1.94, -0.09, -0.1, 1.85, -0.12, -0.11, 1.86, -0.1, -0.1, 1.9, -0.08, -0.1, 1.96, 0.01, 0.0, 2.08, 0.03, 0.11, 0.0, 0.13, 0.01, 0.08, 0.01, 0.03, -0.0, 0.0, 0.01, 0.11, 0.0, 0.13, 0.02, 0.08, 0.0, 0.03, 0.0, 0.02, -0.02], "structure": {"cell_A": [[2.914, 4.406, 0.0], [-5.828, 4.406, 0.0], [0.0, 0.0, 40.32]], "symbols": "O Cr O O Cr O O Cr O O Cr O O Cr O O Cr O O Cr O O Cr O O Cr O O Cr O O Cr O O Cr O O Cr O O Cr O O Cr O O Cr O O Cr O O Cr O Ho Tl Ho Tl Ho Tl Ho Tl Ho Tl Ho Tl Ho Tl Ho Tl Ho Tl Ho Tl", "substrate_atoms": 54, "positions_from_the_learned_potential_A": [[-2.91, 5.74, 7.25], [-1.46, 6.61, 8.12], [-2.91, 7.48, 8.99], [-1.46, 5.28, 9.46], [-2.91, 4.41, 10.33], [-4.37, 3.54, 11.2], [-2.91, 5.74, 11.66], [-1.46, 6.61, 12.53], [-2.91, 7.48, 13.4], [-1.46, 5.28, 13.86], [-2.91, 4.41, 14.73], [-4.37, 3.54, 15.6], [-2.91, 5.74, 16.07], [-1.46, 6.61, 16.94], [-2.91, 7.48, 17.81], [-1.46, 5.28, 18.27], [-2.91, 4.41, 19.14], [-4.37, 3.54, 20.01], [-0.0, 1.33, 7.25], [1.46, 2.2, 8.12], [0.0, 3.07, 8.99], [-4.37, 5.28, 9.46], [0.0, 0.0, 10.33], [1.46, 3.54, 11.2], [-0.0, 1.33, 11.66], [1.46, 2.2, 12.53], [0.0, 3.07, 13.4], [-4.37, 5.28, 13.86], [0.0, 0.0, 14.73], [1.46, 3.54, 15.6], [-0.0, 1.33, 16.07], [1.46, 2.2, 16.94], [0.0, 3.07, 17.81], [-4.37, 5.28, 18.27], [0.0, 0.0, 19.14], [1.46, 3.54, 20.01], [0.0, 5.74, 7.25], [-1.46, 2.2, 8.12], [-2.91, 3.07, 8.99], [1.46, 5.28, 9.46], [-0.0, 4.41, 10.33], [-1.46, 3.54, 11.2], [0.0, 5.74, 11.66], [-1.46, 2.2, 12.53], [-2.91, 3.07, 13.4], [1.46, 5.28, 13.86], [-0.0, 4.41, 14.73], [-1.46, 3.54, 15.6], [0.0, 5.74, 16.07], [-1.46, 2.2, 16.94], [-2.91, 3.07, 17.81], [1.46, 5.28, 18.27], [-0.0, 4.41, 19.14], [-1.46, 3.54, 20.01], [-2.69, 8.27, 32.95], [0.23, 2.76, 33.07], [-4.14, 6.07, 30.23], [1.69, 4.97, 30.24], [-2.69, 8.27, 27.54], [0.23, 2.76, 27.54], [-4.11, 6.12, 24.98], [1.7, 5.05, 24.77], [-3.07, 8.11, 21.78], [0.04, 2.28, 22.31], [0.23, 6.07, 32.95], [-2.69, 4.97, 33.07], [-1.23, 3.87, 30.23], [-1.23, 7.18, 30.24], [0.23, 6.06, 27.54], [-2.69, 4.96, 27.54], [-1.16, 3.9, 24.73], [-1.17, 7.19, 24.61], [-2.84, 2.28, 21.13], [-2.76, 5.17, 22.31]], "relaxed_positions_A": [[-2.91, 5.74, 7.25], [-1.46, 6.61, 8.12], [-2.91, 7.48, 8.99], [-1.46, 5.28, 9.46], [-2.91, 4.41, 10.33], [-4.37, 3.54, 11.2], [-2.91, 5.74, 11.66], [-1.46, 6.61, 12.53], [-2.91, 7.48, 13.4], [-1.46, 5.28, 13.86], [-2.91, 4.4, 14.71], [-4.37, 3.55, 15.62], [-2.88, 5.72, 16.14], [-1.44, 6.66, 16.94], [-2.91, 7.49, 17.9], [-1.26, 5.38, 18.59], [-2.87, 4.66, 19.21], [-4.37, 3.74, 20.36], [0.0, 1.33, 7.25], [1.46, 2.2, 8.12], [0.0, 3.07, 8.99], [-4.37, 5.28, 9.46], [0.0, 0.0, 10.33], [1.46, 3.54, 11.2], [0.0, 1.33, 11.66], [1.46, 2.2, 12.53], [0.0, 3.07, 13.4], [-4.37, 5.28, 13.86], [0.0, -0.01, 14.71], [1.47, 3.52, 15.57], [0.0, 1.29, 16.07], [1.48, 2.21, 16.85], [-0.04, 3.04, 17.65], [-4.37, 5.5, 18.48], [0.02, 0.1, 19.03], [1.39, 4.41, 20.61], [0.0, 5.74, 7.25], [-1.46, 2.2, 8.12], [-2.91, 3.07, 8.99], [1.46, 5.28, 9.46], [0.0, 4.41, 10.33], [-1.46, 3.54, 11.2], [0.0, 5.74, 11.66], [-1.46, 2.2, 12.53], [-2.91, 3.07, 13.4], [1.46, 5.28, 13.86], [-0.01, 4.4, 14.7], [-1.48, 3.52, 15.57], [-0.03, 5.73, 16.11], [-1.48, 2.19, 16.83], [-2.9, 3.12, 18.06], [1.39, 5.36, 18.38], [0.1, 4.05, 19.06], [-1.31, 3.47, 20.23], [-3.1, 8.42, 33.06], [-0.19, 2.9, 33.17], [-4.56, 6.21, 30.34], [1.27, 5.12, 30.34], [-3.1, 8.41, 27.64], [-0.19, 2.9, 27.64], [-4.62, 6.18, 24.83], [1.19, 5.08, 24.83], [-2.88, 8.3, 21.94], [-0.32, 2.97, 22.46], [-0.19, 6.21, 33.06], [-3.1, 5.11, 33.17], [-1.64, 4.01, 30.34], [-1.64, 7.32, 30.34], [-0.19, 6.21, 27.64], [-3.1, 5.1, 27.64], [-1.73, 3.97, 25.02], [-1.7, 7.25, 24.91], [-2.87, 2.05, 20.07], [-2.66, 5.25, 22.4]], "largest_force_eV_per_A": 0.06}, "notes_on_the_results": {"warnings": ["The joined cell has rearranged, moving an atom of Ho in HoTl by 2.3 Å, and another search could end elsewhere.", "The crystals have begun to react or mix, and the values include that. These atoms have lost at least half of their shortest bonds to their own crystal, and are bonded to the other: 1 Ho of HoTl (from Tl to O)."]}, "run_times": ["structure search with the learned potential PET-MAD and D3 (74 atoms): 108 s on 16 vCPUs (AMD EPYC).", "r²SCAN+rVV10 relaxation of a slab in our DFT code, 2 runs (74 atoms): 3,343 to 3,523 s each on 16 vCPUs (Intel Xeon).", "r²SCAN+rVV10 single point of a slab in our DFT code, 3 runs (20 to 74 atoms): 55 to 917 s each on 16 vCPUs (AMD EPYC, Intel Xeon).", "r²SCAN+rVV10 relaxation of a slab in our DFT code, 2 runs (20 to 54 atoms): 34 to 145 s each on 16 vCPUs (AMD EPYC, Intel Xeon)."]}